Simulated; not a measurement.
{"formula": "AgNi2Cl6", "space_group": "P-31m", "property": "magnetic ground state among collinear orders", "method": {"name": "r²SCAN+U (U = 2.4 eV on Ni)", "program": "dft", "known_error": "On oxides and halides with a U in our tests, it told rightly whether a magnet has a net moment or is an antiferromagnet in 158 of 184, missed measured ordered moments by 0.3 μB on average, and gave an order to 10 of 11 that really have none. Its competing phases and elements may have used any of our builds. Put on one zero, their energies agreed within 0.13 meV per atom in nine of ten, but about one magnetic run in fifty ended in another state."}, "notes": ["The moments are spins alone, and a site's is that within a sphere whose radius is about 0.4 of its atom's shortest bond.", "The polarisation is averaged over about 0.1 eV."], "caution": "Some of these results are doubtful; see the notes after them.", "structure": {"cell": {"a": 6.11, "c": 5.723}, "sites": [["Ag", "1a", 0, 0, 0], ["Ni", "2d", "1/3", "2/3", 0.5], ["Cl", "6k", 0.3529, 0, 0.2663]], "relaxed_in": "r²SCAN+U (U = 2.4 eV on Ni)", "starting_structure": "a calculated one from the Alexandria database"}, "values": {"magnetic_order": "ferrimagnetic", "kind_of_order_is_decided_in_this_method": true, "net_moment_μB_per_formula_unit": 3.0, "magnetisation_T": 0.19, "site_moments_μB": {"Ag": -0.28, "Ni": 1.61}, "spin_polarisation_at_fermi_level_percent": 100, "whole_band_gap_of_the_insulating_spin_eV": 2.88, "list_of_orders": [{"order": "parallel spins on Ni with Ag opposed", "energy_meV_per_magnetic_atom": 0}, {"order": "spins opposed in 1/3 of the Ni–Ni pairs at 3.53 Å and all at 5.72 Å", "energy_meV_per_magnetic_atom": 35}, {"order": "spins opposed in 1/3 of the Ni–Ni pairs at 3.53 Å and none at 5.72 Å", "energy_meV_per_magnetic_atom": 36}, {"order": "spins opposed in 2/3 of the Ni–Ni pairs at 3.53 Å and none at 5.72 Å", "energy_meV_per_magnetic_atom": 36}, {"order": "spins opposed in all of the Ni–Ni pairs at 3.53 Å and all at 5.72 Å", "energy_meV_per_magnetic_atom": 45}]}, "ground_state": {"method": "r²SCAN+U", "program": "dft", "energy_above_hull_meV_per_atom": 57}, "notes_on_the_results": {"notes": ["By their coarse meshes of k-points, the list's energies can be several meV off.", "This is the lowest state found from 11 collinear starts. The list's distances and energies, per Ni, are from rougher runs with fewer k-points, on the structure relaxed from parallel spins. With the two compared states relaxed and with the full k-points, the best other state whose large spins aren't parallel lies 29 meV per Ni higher. The list leaves out further states, from +51 up.", "The Ni ions lie on a symmetry axis and, by a rough count from the net moment, may have their d level partly filled, and no run started from a Jahn–Teller distortion that alternates from ion to ion. So r²SCAN+U could have missed a gap that needs such a distortion, or an order of the orbitals or charges.", "The electrons with a U may settle in several states, and this is the lowest that a search found in this cell.", "It is a half-metal, with its gap in the minority spin.", "The crystal comes out as a metal with its U, which suits insulators: a U favours moments, and an order of charges or orbitals that would open a gap can be missed."]}}